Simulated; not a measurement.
{"formula": "BaRu2Ge2B", "space_group": "P4/mmm", "property": "Bader charges", "method": {"name": "r²SCAN, with Bader's analysis of the density", "program": "our DFT code", "known_error": "In our tests on over 100 crystals, our DFT code's and VASP's mean charges of an element differed by 0.01 e in the median, and by about 0.3 e at most, in perchlorates, where our DFT code's match a calculation with all the electrons."}, "notes": ["A Bader charge is not an oxidation state: in a salt it's usually smaller, and in an alloy it also counts how the atoms share the space.", "Our own script averages the atoms' charges, and gives any maximum of the density on a bond between two like atoms of a non-metal or metalloid to those atoms.", "Electrons between the atoms, as in an electride, count as an atom's unless the density has a maximum there."], "values": {"mean_charges_e": {"Ba": 1.28, "Ru": -0.33, "Ge": -0.21, "B": -0.2}, "mean_basin_volumes_Å3": {"Ba": 25.4, "Ru": 17.3, "Ge": 20.8, "B": 9.4}}, "structure": {"cell": {"a": 4.174, "c": 6.377}, "sites": [["Ba", "1a", 0, 0, 0], ["Ru", "2e", 0, 0.5, 0.5], ["Ge", "2h", 0.5, 0.5, 0.2684], ["B", "1b", 0, 0, 0.5]], "relaxed_in": "r²SCAN", "starting_structure": "a calculated one from the Alexandria database"}, "ground_state": {"method": "r²SCAN", "program": "our DFT code", "energy_above_hull_meV_per_atom": 58, "magnetic_order": "none"}, "run_times": {"this_property": ["Our DFT code, r²SCAN single point with Bader charges (6 atoms, 810 k-points): 16 s on 4 vCPUs (AMD EPYC)."]}}